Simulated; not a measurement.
{"title": "XeF₂ breaking its Xe–F bond, on bare Ni(100)", "sort": "an etchant's dissociation", "process": "chemical etching, by neutral molecules or atoms in a vacuum, with no ions, light or solvent", "equation": "the surface + XeF₂(g) → F (on 2 Ni) + XeF (on 2 Ni)", "notation": "A star marks an atom that is bound to the rest of the solid, a dot a dangling bond, and (g) one molecule or atom in the gas.", "surface": "bare Ni(100).", "molecules": ["XeF₂, xenon difluoride"], "series": [{"series": "A molecule breaks one of its bonds on a bare surface (the surface: bare Ni(100))", "what_changes": "the etchant", "here": "XeF₂"}, {"series": "A molecule breaks one of its bonds on a bare surface (the etchant: XeF₂)", "what_changes": "the surface and its site", "here": "bare Ni(100)"}], "method": {"slab": "The slab was cut from the bulk crystal, with 4 atomic layers. The lowest 2 are held at the bulk's places. For this record DFT relaxed all but the 32 held atoms of the slab's 64 (Ni₆₄), in a periodic cell of 9.80 by 9.80 Å at 90° (0.96 nm²) that is 25 Å high.", "dft": "Plane-wave PAW DFT, with a cutoff of 570 eV (around which the plane waves fade out), a 3×3 mesh of k-points centred on Γ, Gaussian smearing of 0.2 eV and a dipole correction. Each gas is one molecule in a box, at the same cutoff. Structures were converged on r²SCAN+rVV10's own forces, to 0.03 eV/Å unless a doubt says otherwise, by our optimiser, in which a learned potential only chooses the next point. Each energy is then a single point with a search for lower electronic states, magnetic ones included. That search keeps the metal's magnetic order.", "search": "Paths were searched with the potential PET-MAD (PET-MAD-S 1.6, learned from r²SCAN without spin), with D3(BJ) added. From 1 choice of reacting atoms it relaxed 80 poses with the bonds half made, tried to climb from 16 of them to saddles, and drove the bonds from 10 other starts, and found 10 paths, repeats included. One of the lowest paths was then tried in DFT. A lower path, or another reaction altogether, may exist. Any barrier between the gas and the path's start wasn't searched for in DFT. Beside those counts, a second search from 40 new starts, with another learned potential, offered DFT no further path. The lowest product was sought from poses of the whole gas, and then by 394 relaxations in another learned potential, with the fragments set down at random sites or as in like cases' products. DFT relaxed 4 of the forms that those searches gave. The times that are listed leave out those searches' runs on the potentials.", "zero_point_terms": "They are harmonic, from the vibrations of 4 atoms at and around the reacting bonds, with all the others held.", "warnings": "The optimiser's points go through the program's interface for dynamics, which can warn of a trajectory's energy whenever the search jumps to an unrelated structure. A real change of electronic state at a given structure shows against its single point, and is then listed as a doubt."}, "known_errors": ["This sort of step hasn't been checked against measurements. Where 17 saddles from the same search were set against experiments, mostly for small molecules on silicon and metals, r²SCAN+rVV10's energy from the gas was off by 0.38 eV on average (70% of their mean size), and too low in 16. In a related check of 14 measured bonds of H, O, Cl and I atoms to metals, r²SCAN+rVV10 overbound by a mean 12% (28% in the four with a halogen), where RPBE erred by 5%.", "In a random 44 steps with a whole barrier, a harder search from another seed moved that by a mean 0.04 eV (3%), and lowered no highest saddle by over 0.05 eV, but in two it found only a barrier 0.3 or 0.5 eV (5 or 48%) higher. Of eight with a partial or stray path, it lowered one by 1.05 eV (75% of those barriers' mean). Of 11 with no barrier, it gave a saddle in one. ", "Energies are electronic ones, extrapolated to no smearing, with no zero-point, thermal or entropy terms and no spin–orbit coupling. They hold for this slab and coverage, and the slab's size wasn't varied for this case."], "reacting_bonds": {"mechanism_searched": "One Xe–F bond parts. The halves were drawn towards open atoms of the surface, but are free to end anywhere, or to part further.", "site_and_mechanism": "with only F drawn to Ni", "bonds_to_break": ["F66–Xe65"], "pairs_that_the_search_drew_together": ["Ni49–F66"]}, "outcome": "No barrier was found along this path. DFT followed it downhill to the reacted state. It starts 0.23 eV below the reactants apart, with the gas's nearest atom 3.1 Å from one of the surface's.", "values": [{"quantity": "barrier from the path's start to its end", "definition": "No saddle was found, in r²SCAN+rVV10. The other methods didn't test that.", "eV": {"r²SCAN+rVV10": 0.0}}, {"quantity": "reaction energy", "definition": "The energy of the path's end less that of the reactants apart. It's negative where the step releases energy. The product is the minimum in which this path ends, and may not be the lowest.", "eV": {"r²SCAN+rVV10": -3.08, "rev-vdW-DF2": -2.39, "RPBE": -1.73}, "zero_point_term_to_add_eV": {"r²SCAN+rVV10": -0.01}}], "notes": ["A separate search over sites and conformers found no product of this equation alone that lies more than 0.05 eV below this path's."], "states": {"about": "All of these are r²SCAN+rVV10's, unless a key names another method. An atom's number is its place in the cell, and a bonded neighbour is any atom within about 1.3 times the sum of the covalent radii, which at a saddle can be a mere contact. Energies count from the surface before the step, with any arriving gas far away. Atoms' moments are Hirshfeld's. Where a molecule has no bound empty level, its LUMO is a state of its box. A d band's centre is taken from 10 eV below the Fermi level to 5 eV above. The dipole is the whole cell's, and is positive where its positive end is on top.", "in_order": [{"state": "the surface before the step", "is": "a minimum", "bonded_neighbours_Å": {"Ni49": "8 Ni at 2.41 to 2.45"}, "bader_charges_e": {"Ni49": -0.01}, "moments_muB": {"cell": 48.78, "Ni49": 0.77}, "work_function_eV": 5.03, "d_band_centres_from_the_fermi_level_eV": {"Ni49": -1.77}, "cell's_moment_by_method_muB": {"r²SCAN+rVV10": 48.8, "rev-vdW-DF2": 42.5, "RPBE": 43.7}, "dipole_e_Å": 0.0}, {"state": "the arriving gas", "is": "a molecule of XeF₂", "lengths_Å": {"F66–Xe65": 1.99}, "bonded_neighbours_Å": {"Xe65": "F66 1.99, F67 1.99", "F66": "Xe65 1.99"}, "bader_charges_e": {"Xe65": 1.21, "F66": -0.6}, "homo_lumo_gap_eV": {"r²SCAN+rVV10": 4.71}}, {"state": "the path's start", "is": "no minimum, but the point from which DFT's free relaxation began, as the potential's search placed it", "energy_eV": -0.23, "lengths_Å": {"F66–Xe65": 2.01, "Ni49–F66": 3.12}}, {"state": "the path's end", "is": "a minimum", "energy_eV": -3.08, "lengths_Å": {"F66–Xe65": 3.88, "Ni49–F66": 1.91}, "bonded_neighbours_Å": {"Ni49": "F66 1.91, 8 Ni at 2.40 to 2.58", "Xe65": "F67 2.21, Ni52 2.67, Ni51 2.73", "F66": "Ni49 1.91, Ni61 1.91"}, "bader_charges_e": {"Ni49": 0.3, "Xe65": 0.38, "F66": -0.69, "sum over the atoms from the gas": -0.95}, "moments_muB": {"cell": 49.07, "Ni49": 0.89, "Xe65": -0.01, "F66": 0.06}, "work_function_eV": 6.78, "dipole_e_Å": -0.92, "other_bonds_since_the_reactants": "Ni51–Xe65, Ni52–Xe65 and Ni61–F66 formed"}]}, "structures": {"about": "Positions in Å of the reacting groups and the atoms that hold them, with the vacuum along +z. The minima and saddles are r²SCAN+rVV10's. The slab is periodic in its plane, so two bonded atoms may be printed a cell apart.", "the path's start": "Ni49 4.90 4.90 11.20; Ni51 4.90 0.00 11.17; Ni52 4.90 2.44 11.18; Ni61 2.44 4.90 11.18; Xe65 4.57 4.24 16.23; F66 4.35 4.61 14.27; F67 4.79 3.87 18.18", "the path's end": "Ni49 4.97 4.90 11.28; Ni51 4.90 -0.02 11.23; Ni52 4.92 2.44 11.19; Ni61 2.38 4.90 11.29; Xe65 4.82 1.31 13.61; F66 3.68 4.90 12.69; F67 4.76 1.37 15.82"}, "run_times": ["search for the step's paths with the learned potential PET-MAD and D3(BJ) (67 atoms): 615 s on 16 vCPUs (AMD EPYC).", "starts for a second search with the learned potential PET-MAD and D3(BJ) (67 atoms): 173 s on 8 vCPUs (Intel Xeon).", "searches for saddles and their ends with a learned potential, and not DFT (67 atoms): 19 s on one shared H100.", "r²SCAN+rVV10 relaxation, with the learned potential PET-MAD choosing the steps, 5 runs (64 to 67 atoms): 3,082 to 5,914 s each on 16 vCPUs (AMD EPYC 9755, Intel Xeon, Intel Xeon 6975P-C, Intel Xeon Platinum 8488C).", "r²SCAN+rVV10 single point, with a search for lower electronic states, 7 runs (64 to 67 atoms): 1,070 to 2,961 s each on 16 vCPUs (AMD EPYC, AMD EPYC 9755, Intel Xeon, Intel Xeon 6975P-C, Intel Xeon Platinum 8488C).", "r²SCAN+rVV10 relaxation of a molecule in the DFT code, with the learned potential PET-MAD choosing the steps (3 atoms): 23 s on 8 vCPUs (AMD EPYC).", "r²SCAN+rVV10 single point of a molecule in the DFT code, with a search for lower electronic states (3 atoms): 21 s on 8 vCPUs (AMD EPYC).", "r²SCAN+rVV10 search for saddles and their ends in the DFT code, with the learned potential PET-MAD choosing the steps (67 atoms): 10,499 s on 16 vCPUs (Intel Xeon).", "rev-vdW-DF2 single point of a molecule in the DFT code, with a search for lower electronic states (3 atoms): 26 s on 8 vCPUs (Intel Xeon).", "RPBE single point of a molecule in the DFT code, with a search for lower electronic states (3 atoms): 15 s on 8 vCPUs (Intel Xeon).", "rev-vdW-DF2 single point, with a search for lower electronic states, 2 runs (64 to 67 atoms): 229 to 723 s each on 16 vCPUs (AMD EPYC, Intel Xeon).", "RPBE single point, with a search for lower electronic states, 2 runs (64 to 67 atoms): 263 to 539 s each on 16 vCPUs (Intel Xeon).", "r²SCAN+rVV10 force constants by finite differences in the DFT code, 2 runs (64 to 67 atoms): 4,335 to 4,805 s each on 16 vCPUs (Intel Xeon).", "r²SCAN+rVV10 force constants by finite differences in the DFT code (3 atoms): 111 s on 8 vCPUs (Intel Xeon)."]}